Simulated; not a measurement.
{"formula": "La6AuTe5", "space_group": "C2/m", "property": "orbital make-up of the electronic states", "method": {"name": "r²SCAN+rVV10, with Löwdin's projections of the states", "program": "our DFT code", "known_error": "In our tests on 61 crystals, our DFT code and VASP agreed within 0.05 eV on a centre and 1 point on a share nine times in ten, but another choice of orbitals often changes a share by 10 to 60% of itself, and typically moves a centre by 0.1 eV, or by 0.3 for an early metal's d and 0.7 for a metal's p."}, "notes": ["Our DFT code projects the states on free atoms' orbitals, made orthogonal by Löwdin's method, and our own script averages over energy, so counts and shares are approximate.", "A shell's centre is the mean energy of the middle 80% of its filled states, over all its element's atoms, and its marks are the means around their 10% and 90% points. Its count includes its share of the bonds, so a formally empty shell has one too.", "Energies are from the Fermi level, and states are counted down to −12 eV, or −17 for La 5d, Te 5s and Te 5p. A shell may have gaps between its marks, so its centre is a mean and needn't be a level. Weight in a distant band can pull a mark far out, and the centre too.", "Densities of states are of both spins, and are converged to about 5%, except beside narrow peaks and in dips. Those at the Fermi level are averaged over about 0.1 eV, so beside a steep edge they take in its tail.", "The rest of the states lies in shells that aren't named, such as most elements' outer s, or in no orbital, as between the atoms. Most metals' empty p shells aren't projected on, so their neighbours' counts and shares take in part of that weight.", "The d shell of La is wide enough to take in part of the neighbours' states, so its weight in the filled states and at the Fermi level can be too high.", "The f shell of La is empty in the free atom, so its count is mixed in from other states, and its weight in the filled states and at the Fermi level depends much on the projection.", "These states are calculated without spin–orbit coupling, which would split Au 5d and Te 5p."], "structure": {"cell": {"a": 7.9, "b": 13.637, "c": 7.866, "beta": 109.63}, "sites": [["La", "4i", 0.2375, 0, 0.753], ["La", "8j", 0.2382, 0.1597, 0.2385], ["Au", "2a", 0, 0, 0], ["Te", "2d", 0, 0.5, 0.5], ["Te", "4g", 0, 0.3354, 0], ["Te", "4h", 0, 0.1749, 0.5]], "relaxed_in": "r²SCAN+rVV10", "starting_structure": "a calculated one from the Alexandria database"}, "values": {"filled_shells": {"La 5d": {"electrons_per_atom": 2.2, "centre_eV": -2.66, "lower_mark_eV": null, "upper_mark_eV": -0.3}, "La 4f": {"electrons_per_atom": 0.2, "centre_eV": -2.35, "lower_mark_eV": -4.5, "upper_mark_eV": -0.2}, "Au 5d": {"electrons_per_atom": 9.4, "centre_eV": -4.98, "lower_mark_eV": -5.1, "upper_mark_eV": -4.7}, "Te 5s": {"electrons_per_atom": 1.6, "centre_eV": -12.09, "lower_mark_eV": -12.3, "upper_mark_eV": -11.9}, "Te 5p": {"electrons_per_atom": 4.4, "centre_eV": -3.81, "lower_mark_eV": -4.7, "upper_mark_eV": -3.1}}, "states_at_the_fermi_level_per_eV_per_atom": 0.52, "mean_states_per_eV_per_atom_in_ranges_from_the_fermi_level": {"−1.5 to 0 eV": 0.39, "−0.3 to 0 eV": 0.5, "0 to 0.3 eV": 0.58, "0 to 1.5 eV": 1.64}, "shares_at_the_fermi_level_percent": {"La 5d": 68, "La 4f": 12, "Te 5p": 6, "Au 5d": 1, "the rest": 12}, "states_at_the_fermi_level_per_eV_per_atom_of_its_element": {"La 5d": 0.72, "La 4f": 0.12, "Au 5d": 0.055, "Te 5s": 0.005, "Te 5p": 0.077}}, "ground_state": {"method": "r²SCAN+rVV10", "program": "our DFT code", "energy_above_hull_meV_per_atom": 0, "magnetic_order": "none"}, "notes_on_the_results": {"notes": ["Part of La 5d lies far down, among the s bands, which pull its lower mark down to −7.4 eV, so that isn't given as a value.", "Within 1.5 eV of the Fermi level the density of states, per eV and atom and averaged over about 0.1 eV, is highest (8.70) at the upper end of that range. Unaveraged, it is under 0.002, as in a gap or a very light band, from about −2.68 to −0.98 eV."]}, "run_times": {"this_property": ["Our DFT code, r²SCAN+rVV10 single point with density of states (12 atoms, 180 k-points, 900-point k-mesh for the density of states): 83 s on 16 vCPUs (AMD EPYC)."]}}